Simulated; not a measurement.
{"formula": "Ca2ZnP2", "space_group": "Cmc2_1", "property": "second-order optical susceptibility", "method": {"name": "r²SCAN perturbation theory to third order, for the electrons at low frequency with the ions held", "program": "The DFT code, with our own scripts for the figures over directions", "known_error": "In our tests on CdTe, ZnGeP₂, GaAs and ZnO, whose gaps in r²SCAN are under 1.5 eV, the largest entries were 1.2, 1.2, 1.35 and 3.2 times those measured with infrared light (ZnO's by Zu et al., arXiv:2304.14532), and a smaller entry was far rougher."}, "notes": ["The response has local fields but no excitons, and keeps r²SCAN's own gap, which is about 1.3 eV on its k-mesh, though a mesh can miss the band edges.", "d is half of χ⁽²⁾, in Voigt's notation with x, y and z along a, b and c. Symmetry, and Kleinman's at low frequency, gives the entries that aren't listed, and all change sign in the inverted crystal.", "A powder's d is Kurtz and Perry's root mean square over orientations, which ignores phase matching. The largest d is a size, without its sign.", "The remaining notes are on the crystal's structure and ground state.", "The gap in r²SCAN is typically 20 to 30% too narrow, by our tests."], "structure": {"cell": {"a": 4.064, "b": 15.467, "c": 6.993}, "sites": [["Ca", "4a", 0, 0.0326, 0], ["Ca", "4a", 0, 0.2041, 0.333], ["Zn", "4a", 0, 0.4054, 0.1513], ["P", "4a", 0, 0.1695, 0.7367], ["P", "4a", 0, 0.4379, 0.7944]], "relaxed_in": "r²SCAN", "starting_structure": "a calculated one, made by putting other elements into a structure from the Materials Project or the Crystallography Open Database and relaxing it with the learned potential PET-OMat"}, "values": {"powder_d_pm_per_V": 7.13, "largest_d_with_pump_and_harmonic_polarised_alike_pm_per_V": 13.3, "light_polarised_for_that_d": "along c", "d_pm_per_V": {"d33": -13.3, "d32": -5.53, "d31": 3.65}, "refractive_indices_for_light_polarised": {"along a": 2.926, "along b": 2.87, "along c": 2.893}, "miller_ratio_pm_per_V": 0.018}, "ground_state": {"method": "r²SCAN", "program": "dft", "energy_above_hull_meV_per_atom": 0, "magnetic_order": "none"}, "notes_on_the_results": {"notes": ["Miller's ratio is the powder's d over the cube of the mean linear susceptibility. The run bounds its own numerical error at 0.03 pm/V in an entry of d."]}, "run_times": {"this_property": ["r²SCAN DFPT Raman tensors and χ⁽²⁾ with their ground state (10 atoms, 48 k-points, 384-point k-mesh for the density and further k-points of its own for the field's response): 5.1 min on 16 vCPUs (AMD EPYC)."]}}